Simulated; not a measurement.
{"material": "amorphous Sb₅₂Se₂₁Te₁₄S₁₃", "nominal_atomic_percent": {"S": 13.0, "Sb": 52.0, "Se": 21.0, "Te": 14.0}, "how_its_cells_were_made": "A learned potential (a NEP) cooled 6 melts of about 100 atoms (starting temperature 1200 K) at 0.7 K/ps, under 0.3 GPa, and another, PET-MAD, annealed them. VASP, in r²SCAN+rVV10 without spin, then relaxed each glass's atoms and volume at 0 K. The melts were cooled under a load, which was chosen to bring six trial glasses near their measured densities. So fast a quench leaves more disorder than a real glass has, and the composition may really crystallise or unmix.", "remarks": ["Some of these results are doubtful; see the notes after them."], "cell": "Number 3 of 5. One cell's values scatter about the glass's.", "atoms_in_the_cell": {"S": 13, "Sb": 52, "Se": 21, "Te": 14}, "structure": {"method": "A learned potential's quench, last relaxed in r²SCAN+rVV10 by our DFT code.", "cubic_cell_side_angstrom": 14.667, "positions_angstrom": {"S": [[2.94, 10.31, 3.73], [9.18, 6.08, 12.45], [7.21, 2.71, 8.48], [14.52, 4.08, 2.34], [0.81, 4.78, 5.6], [3.38, 8.22, 0.8], [2.23, 14.2, 11.84], [2.64, 5.68, 12.63], [1.31, 1.39, 4.24], [3.48, 1.0, 8.64], [1.17, 10.94, 11.31], [7.13, 11.2, 11.79], [0.03, 6.81, 0.68]], "Sb": [[1.22, 8.78, 14.43], [12.65, 10.8, 7.32], [4.78, 10.53, 11.62], [5.46, 6.43, 3.08], [10.98, 11.0, 4.93], [8.37, 8.36, 12.07], [13.15, 1.73, 12.14], [8.16, 4.6, 10.67], [12.93, 9.96, 1.13], [11.16, 13.92, 8.71], [9.52, 7.53, 1.34], [4.01, 7.43, 5.4], [4.23, 10.4, 1.61], [10.45, 3.31, 2.86], [10.61, 11.66, 1.71], [10.58, 12.69, 13.69], [14.08, 1.68, 2.69], [3.33, 1.59, 0.2], [4.03, 9.73, 7.63], [11.99, 7.74, 14.14], [13.67, 2.4, 8.09], [12.06, 5.3, 6.27], [8.64, 0.82, 0.98], [9.39, 4.73, 0.52], [11.57, 13.82, 4.65], [0.38, 4.42, 14.61], [1.37, 12.97, 9.89], [4.42, 11.57, 5.31], [1.74, 6.34, 3.89], [7.76, 11.69, 9.43], [5.38, 5.58, 7.16], [1.89, 13.76, 3.55], [2.29, 2.83, 7.28], [4.83, 3.05, 5.82], [13.37, 10.9, 11.39], [6.92, 2.29, 13.8], [1.79, 7.85, 11.7], [13.53, 5.04, 9.22], [8.18, 11.55, 5.64], [9.42, 2.64, 6.98], [9.52, 7.66, 4.2], [0.37, 10.59, 5.67], [6.65, 0.36, 8.83], [9.89, 8.37, 9.07], [4.99, 6.4, 12.85], [11.66, 5.83, 3.49], [7.65, 11.5, 1.85], [3.46, 1.53, 11.02], [8.06, 3.02, 4.34], [7.52, 5.74, 4.98], [4.43, 13.63, 14.26], [0.79, 6.43, 7.48]], "Se": [[6.81, 4.44, 0.65], [12.17, 2.72, 5.82], [7.97, 13.43, 14.22], [5.63, 4.44, 11.28], [9.54, 14.38, 6.66], [12.01, 8.21, 7.62], [2.55, 13.25, 6.02], [5.08, 8.08, 10.71], [10.21, 10.97, 9.65], [7.95, 13.41, 3.64], [5.78, 0.38, 11.27], [8.94, 2.64, 12.2], [1.47, 9.75, 7.99], [9.71, 5.36, 7.39], [4.34, 11.81, 9.4], [13.44, 11.74, 13.92], [2.55, 11.94, 0.35], [8.68, 14.1, 10.28], [13.56, 13.55, 10.67], [7.11, 9.8, 3.96], [10.59, 9.48, 12.78]], "Te": [[2.94, 5.1, 8.89], [0.65, 0.62, 0.35], [11.34, 2.04, 9.79], [13.94, 12.59, 3.18], [7.22, 8.56, 0.06], [13.43, 13.92, 6.81], [11.34, 0.62, 14.62], [3.96, 4.03, 3.32], [5.01, 0.28, 2.06], [0.54, 3.26, 10.78], [12.44, 4.14, 13.54], [13.67, 7.73, 11.63], [7.7, 8.88, 7.45], [14.18, 8.14, 4.52]]}}, "density": {"method": "The volume that VASP's r²SCAN+rVV10 gave after the learned potential's quench.", "known_error": "It was about 4% under the measured density in 32 chalcogenide glasses and films.", "g_per_cm3": 5.36}, "thermal_conductivity": {"method": "Calculated by the harmonic theory of Allen and Feldman, in r²SCAN+rVV10 without spin, by our plane-wave PAW DFT code. That relaxed the cell's atoms again at its volume, to 0.003 eV/Å, and found its force constants by perturbation theory, at 300 eV and Γ. They were interpolated to 4×4×4 wavevectors, with the long-ranged forces of the Born charges. A mode's diffusivity sums its couplings to the others by the heat flux, and we gave that sum's delta function a Gaussian's standard deviation of 0.33 meV, which is four spacings of the lower half of the modes. The modes have Bose–Einstein statistics, and the structure is frozen at every temperature. Anharmonicity, the long free paths of sound waves, any electrons' heat and a film's interfaces are left out.", "known_error": "It usually reads low, and it failed its check on changes. For about 35 chalcogenide glasses and films at room temperature, it gave a median of about 0.75 of the measured value, and 0.6 to 1.15 for eight in ten. Most bulk selenides read about 0.7, as did Ge₂Sb₂Te₅, the best-measured film, while one laboratory's films and two Te-rich glasses mostly read high. It followed the changes among bulk Ge–Ga–Se glasses, but among like tellurides it did worse than assuming none. Other temperatures are unchecked, and many such glasses soften or crystallise below 600 K.", "at_300_k_w_per_m_k": 0.154, "along_x_y_and_z_at_300_k_w_per_m_k": [0.163, 0.165, 0.134], "by_temperature_w_per_m_k": {"100 K": 0.142, "150 K": 0.149, "200 K": 0.152, "250 K": 0.153, "300 K": 0.154, "400 K": 0.155, "500 K": 0.155, "600 K": 0.155}}, "dielectric_response": {"method": "Perturbation theory in r²SCAN+rVV10 by our DFT code, on one shifted k-point, with the ions' part from the harmonic modes at Γ. One soft mode can dominate that part in a cell.", "known_error": "These weren't checked against measurements, and defect levels in a quenched cell's gap can inflate them. In 99 chalcogenide cells the electronic constant was a median 6% above that of a method in VASP, and the static one 9%. In this cell, the program warned that the k-points may be too few for this response.", "electronic_dielectric_constant": 15.0, "static_dielectric_constant": 32.4, "mean_born_charges_e": {"S": -2.43, "Sb": 2.15, "Se": -2.41, "Te": -2.1}}, "notes_on_the_results": {"remarks": ["1 of the 6 melts ended with crystallites or stacked layers, and is left out."]}, "run_times": ["r²SCAN+rVV10 relaxation, perturbation theory with a field and Allen–Feldman sums in our DFT code (100 atoms): 1,028 s on 16 vCPUs (AMD EPYC)."]}